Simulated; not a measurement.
{"reaction": "Si(nBu)Cl3 → SiCl3 + nBu", "what": "Loss of nBu from butyltrichlorosilane as a radical, in the gas", "ligands": {"nBu": "butyl"}, "about": "Each species is calculated as one uncharged molecule in vacuum, in its lowest form found, whatever its form in a real solid, liquid or vapour. Molecules are chosen to fill series, and some have never been made.", "series": ["Loss of nBu from M(nBu)Cl3 as a radical, in the gas", "Loss of X from SiCl3X as a radical, in the gas", "Loss of nBu from Si(nBu)Z3 as a radical, in the gas"], "method": {"program": "The DFT code, in Gaussian basis sets, with all electrons and scalar relativity (X2C).", "structures": "Shapes, conformers and spins were searched with the learned potential OrbMol-v2. The lowest few of each spin were then relaxed in PBE0-D3(BJ), which also gave the harmonic vibrations. That used x2c-TZVPPall on C and H, and the energies' basis on other atoms.", "energies": "Single points on those structures, each with a search for lower electronic states, in x2c-TZVPPall (quadruple zeta from K on) with added diffuse functions, and with no counterpoise correction. Open shells are unrestricted, and so is a singlet where that lowers it. Each species has the spin that is lowest in ωB97M-V, which is the main method. ωB97M(2) is a double hybrid.", "CCSD(T)": "On restricted Hartree–Fock orbitals, in x2c-TZVPPall, plus MP2's change on going to x2c-QZVPPall with added diffuse functions. Hf to Hg instead have cc-pwCVTZ-PP and cc-pwCVQZ-PP, with core potentials. The valence is correlated, with any shells just under it, and the rest is frozen. It isn't extrapolated to a complete basis.", "thermal_terms": "An ideal gas at 1 bar, of rigid rotors with PBE0-D3(BJ)'s unscaled harmonic vibrations. The entropy of modes under about 100 cm⁻¹ is damped by Grimme's formula. Only one conformer counts, so entropies and free energies of floppy molecules are rough. All the methods share these terms, and the spin–orbit shift.", "charges_and_bond_orders": "Intrinsic charges and spin populations come from the DFT code's own form of intrinsic atomic orbitals, and bond orders are Wiberg–Mayer indices in similar orbitals.", "spin_orbit_coupling": "Only degenerate radicals' first-order lowering is counted, from their PBE0 orbitals, or for a free atom from the DFT code's built-in PBE atom."}, "check_against_measurements": "On 36 measured main-group bond enthalpies (nearly all to H, halogens or alkyls, and none of them to Ga or In), ωB97M-V is off by a mean of 10 kJ/mol (3.1%), and passes the marks that were set beforehand. Its changes between like molecules are 18% off, and 40 of the 40 clear ones have the right sign. The other methods' mean errors are PBE0-D3(BJ) 4.7% on 39, r²SCAN-D4 5.4% on 39, ωB97M(2) 3.3%, CCSD(T) 3.3% on 38. Cases that the two ωB97M functionals were probably fitted to don't count for those.", "check_of_the_search": "Of 139 random reactions that were searched again, with 2.5 times the effort and other random starts, 0 of 263 species and 2 of 32 saddles came out over 4 kJ/mol lower. The largest fall in a barrier was 41 kJ/mol (13%). The reaction enthalpies moved by a mean of 0.1 kJ/mol (0.04%). That leaves out 1 whose repeat hadn't ended.", "products_less_reactants": {"enthalpy_at_298_K_kJ_per_mol": {"ωB97M-V": 388.2, "PBE0-D3(BJ)": 365.4, "r²SCAN-D4": 346.2, "ωB97M(2)": 391.1, "CCSD(T)": 384.1}, "agreement": "The 5 values agree on its sign. They span 45 kJ/mol, or 12% of ωB97M-V's.", "its_parts_kJ_per_mol": {"ωB97M-V electronic energy": 402.9, "spin–orbit shift": 0.0, "PBE0-D3(BJ) zero-point energy": -17.5, "heating to 298 K": 2.8}, "PBE0-D3(BJ)_entropy_at_298_K_J_per_mol_K": 199, "ωB97M-V_Gibbs_energy_at_1_bar_kJ_per_mol": {"298 K": 329, "500 K": 287, "700 K": 244}, "D3(BJ)_dispersion's_part_of_PBE0's_value_kJ_per_mol": 14.2}, "the_broken_bond_in_PBE0-D3(BJ)": {"ligand": "nBu", "distances_Å": {"Si–C": 1.846}, "bond_order": 0.86, "relaxed_force_constant_N_per_m": 302, "ligand's_intrinsic_charge_e": -0.23, "ligand's_Bader_charge_e": -0.62, "electronic_energy_to_part_the_unrelaxed_fragments_kJ_per_mol": 412, "their_relaxation_afterwards_kJ_per_mol": {"the rest": -1, "the ligand": -32}}, "ceilings_on_the_rate": {"method": "A rough ceiling, as no path was searched: the equilibrium constant, times the rate at which the two products would rejoin if every collision of hard spheres 5 Å across did so, and at most kT/h. A barrier to rejoining, a change of spin or the need to line up makes the real rate lower, perhaps by powers of ten. It's the forward rate alone, in the high-pressure limit, so a small molecule at a reactor's pressure can be far slower, and a surface far faster. The rates aren't checked against measurements, and an error of 10 kJ/mol changes one 8-fold at 300 °C. The methods share their entropies, whose error can be tenfold too, and isn't in the spread.", "200 °C": {"log10_of_the_rate_per_s": {"ωB97M-V": -22.5, "PBE0-D3(BJ)": -20.0, "r²SCAN-D4": -17.8, "ωB97M(2)": -22.8, "CCSD(T)": -22.0}, "spread_across_methods_in_powers_of_ten": 5.0, "in_ωB97M-V": {"set_by": "the products' parting", "ΔH_kJ_per_mol": 388, "log10_of_the_prefactor_of_exp(−ΔH/RT)_per_s": 20.3}}, "300 °C": {"log10_of_the_rate_per_s": {"ωB97M-V": -15.0, "PBE0-D3(BJ)": -12.9, "r²SCAN-D4": -11.1, "ωB97M(2)": -15.2, "CCSD(T)": -14.6}, "spread_across_methods_in_powers_of_ten": 4.1, "in_ωB97M-V": {"set_by": "the products' parting", "ΔH_kJ_per_mol": 387, "log10_of_the_prefactor_of_exp(−ΔH/RT)_per_s": 20.3}}, "400 °C": {"log10_of_the_rate_per_s": {"ωB97M-V": -9.7, "PBE0-D3(BJ)": -7.9, "r²SCAN-D4": -6.4, "ωB97M(2)": -9.9, "CCSD(T)": -9.4}, "spread_across_methods_in_powers_of_ten": 3.5, "in_ωB97M-V": {"set_by": "the products' parting", "ΔH_kJ_per_mol": 386, "log10_of_the_prefactor_of_exp(−ΔH/RT)_per_s": 20.3}}}, "species": [{"species": "Si(nBu)Cl3", "name": "butyltrichlorosilane", "formula": "C4H9Cl3Si", "spin": "singlet", "starts_relaxed": {"by the learned potential": 32, "by DFT, until clearly higher": 3}, "in_PBE0-D3(BJ)": {"bonds_to_the_centre": [{"ligand": "nBu", "count": 1, "distances_Å": {"Si–C": 1.846}, "bond_order": 0.86, "relaxed_force_constant_N_per_m": 302, "ligand's_intrinsic_charge_e": -0.23}, {"ligand": "Cl", "count": 3, "distances_Å": {"Si–Cl": 2.042}, "bond_order": 0.89, "relaxed_force_constant_N_per_m": 283, "ligand's_intrinsic_charge_e": -0.31}], "angles_degrees": {"C–Si–Cl": [111], "Cl–Si–Cl": [108]}, "centre's_charge_e": {"intrinsic": 1.16, "Bader": 2.9}, "dipole_moment_D": 2.35, "highest_filled_level_eV": -8.79, "orbital_gap_eV": 8.43, "zero_point_energy_kJ_per_mol": 337.2, "entropy_at_298_K_J_per_mol_K": 440, "strongest_harmonic_infrared_bands_[cm⁻¹,km/mol]": [[574, 116], [599, 178], [775, 59], [3047, 59], [3119, 75]], "atoms_Å": "Si 0.000 0.000 0.000; C 1.278 -4.678 2.299; C 1.696 -3.646 1.267; C 0.724 -2.479 1.179; C 1.143 -1.443 0.142; H 1.988 -5.505 2.347; H 1.216 -4.234 3.295; H 0.296 -5.094 2.062; H 1.780 -4.117 0.282; H 2.694 -3.263 1.506; H -0.274 -2.858 0.939; H 0.641 -2.004 2.162; H 2.136 -1.041 0.371; H 1.213 -1.894 -0.854; Cl -0.136 0.997 1.777; Cl -1.878 -0.609 -0.523; Cl 0.665 1.308 -1.418"}}, {"species": "SiCl3", "name": "silicon trichloride", "formula": "Cl3Si", "spin": "doublet", "⟨S²⟩_in_ωB97M-V": 0.752, "starts_relaxed": {"by the learned potential": 16, "by DFT, until clearly higher": 3}, "in_PBE0-D3(BJ)": {"bonds_to_the_centre": [{"ligand": "Cl", "count": 3, "distances_Å": {"Si–Cl": 2.043}, "bond_order": 0.97, "relaxed_force_constant_N_per_m": 277, "ligand's_intrinsic_charge_e": -0.28}], "angles_degrees": {"Cl–Si–Cl": [109]}, "centre's_charge_e": {"intrinsic": 0.83, "Bader": 2.2}, "centre's_intrinsic_spin_population": 0.73, "dipole_moment_D": 0.56, "highest_filled_level_eV": -7.11, "orbital_gap_eV": 3.62, "zero_point_energy_kJ_per_mol": 13.2, "entropy_at_298_K_J_per_mol_K": 320, "strongest_harmonic_infrared_bands_[cm⁻¹,km/mol]": [[162, 2], [237, 5], [470, 19], [586, 336]], "atoms_Å": "Si 0.000 0.000 0.000; Cl 1.492 -1.090 -0.872; Cl 0.584 1.951 0.158; Cl -0.384 -0.747 1.862"}}, {"species": "nBu", "name": "butyl radical", "formula": "C4H9", "smiles": "[CH2]CCC", "spin": "doublet", "⟨S²⟩_in_ωB97M-V": 0.753}], "run_times": ["search over shapes, conformers and spins, with the learned potential OrbMol-v2, 3 runs (4 to 17 atoms): 11 to 89 s each on 4 vCPUs (AMD EPYC).", "PBE0-D3(BJ) relaxations and vibrations, in the DFT code (17 atoms): 214 s on 8 vCPUs (AMD EPYC).", "single points in four functionals, with PBE0's charges and bond orders, in the DFT code (17 atoms): 93 s on 8 vCPUs (AMD EPYC).", "PBE0-D3(BJ) relaxations and vibrations, in the DFT code, 2 runs (4 to 13 atoms): 25 to 69 s each on 4 vCPUs (AMD EPYC).", "single points in four functionals, with PBE0's charges and bond orders, in the DFT code, 2 runs (4 to 13 atoms): 15 to 35 s each on 4 vCPUs (AMD EPYC).", "CCSD(T) in a triple-zeta basis, and MP2 in a quadruple-zeta one, in the DFT code (17 atoms): 264 s on 16 vCPUs (Intel Xeon).", "CCSD(T) in a triple-zeta basis, and MP2 in a quadruple-zeta one, in the DFT code, 2 runs (4 to 13 atoms): 19 to 103 s each on 8 vCPUs (AMD EPYC).", "PBE0-D3(BJ) single points of the two unrelaxed fragments, in the DFT code (4 atoms): 8 s on 4 vCPUs (AMD EPYC)."]}